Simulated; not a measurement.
{"formula": "YTaO4", "space_group": "C2/c", "property": "point defect", "of": {"defect": "F on O's site", "site": ["O", "8f", 0.1575, 0.2903, 0.6607]}, "method": {"name": "HSE06 supercell at one k-point, with the atoms held where r²SCAN left them after a search in PBEsol, and corrected for its size", "program": "VASP 6.6.1, with our DFT code for the band gap and the permittivities, and pydefect 0.10.1 for the correction", "known_error": "Twenty donors' levels were 0.13 eV from measured ones on average, but the eight deeper than 0.1 eV were 0.3 off and the worst 1.2."}, "notes": ["Charges from +1 to −1 were calculated, in a supercell of 60 atoms whose images lie 9.8 Å apart. There, at one mean-value k-point, away from Γ, VASP relaxed nine defect structures with PBEsol, and then, with r²SCAN, the best at each charge that the defect held. A relaxation stops, often at its first step in the second functional, once it is predicted to gain under 4 meV more in the first or 8 meV in the second, and that gain is counted. One that runs out of steps may have up to 50 meV left. The size correction (after Kumagai and Oba) uses a static permittivity of 13 to 29 by axis. Of two sites it is on the one that is lowest at a charge of +1, by 0.29 eV in PBEsol. Its other charges were started only there, and on another site its levels may differ.", "VASP then ran HSE06 on four of the defect's structures and on the perfect cell, with the atoms held. Those are the states that were stable in r²SCAN or might become so, and the hybrid hasn't tested any other charge. The valence-band top is the perfect cell's highest level, moved by r²SCAN's step from its k-point to the true top, and the gap of 5.7 eV is HSE06's by our DFT code. These values leave out spin–orbit coupling, which hardly changes the ground state's gap.", "Only the nearest neighbours are listed, so longer bonds may be left out.", "The remaining notes are on the crystal's structure and ground state.", "In a wide-gap oxide of Ti, V, Nb, Ta, Mo or W, the gap in r²SCAN is typically 0 to 15% below the measured edge of absorption, by our tests."], "caution": "Some of these results are doubtful; see the notes after them.", "structure": {"cell": {"a": 6.99, "b": 10.966, "c": 5.06, "beta": 130.65}, "sites": [["Y", "4e", 0, 0.1314, 0.25], ["Ta", "4e", 0, 0.6018, 0.25], ["O", "8f", 0.1575, 0.2903, 0.6607], ["O", "8f", 0.2426, 0.4686, 0.2118]], "relaxed_in": "r²SCAN", "starting_structure": "a calculated one from the Materials Project"}, "values": {"host_band_gap_eV": 5.71, "stable_charges": [1, 0, -1], "transition_levels": [{"charges": "+1/0", "above_valence_band_eV": 4.77, "below_conduction_band_eV": 0.95}, {"charges": "0/-1", "above_valence_band_eV": 4.97, "below_conduction_band_eV": 0.74}]}, "ground_state": {"method": "r²SCAN", "program": "our DFT code", "energy_above_hull_meV_per_atom": 0, "magnetic_order": "none"}, "notes_on_the_results": {"notes": ["As the Fermi level rises through the gap, the defect's charge goes from +1 to 0, then −1. (+1/0) lies 4.77 eV above the valence-band top and 0.95 eV below the conduction-band bottom. (0/−1) lies 4.97 eV above the valence-band top and 0.74 eV below the conduction-band bottom.", "Counting from the valence-band top, the study from r²SCAN's energies, in the same gap, has (+1/0) at 4.40 eV; (0/−1) unsettled at 5.39 eV. That study's energy at a charge of 0 isn't plain r²SCAN's, whose self-interaction tends to spread a carrier. The trapped electron's energy is taken from its orbital, as calculated in the same structure without that carrier.", "At a charge of +1, it has 1 Ta at 2.05 Å and 2 Y at 2.40 to 2.43 Å, where O had 1 Ta at 1.86 Å and 2 Y at 2.29 to 2.36 Å. At a charge of 0, with one unpaired electron and 85% of the atoms' spin on one Ta, it has 1 Ta at 2.10 Å and 2 Y at 2.34 to 2.37 Å, where O had 1 Ta at 1.86 Å and 2 Y at 2.29 to 2.36 Å. At a charge of −1, it has 1 Ta at 2.26 Å, 2 Y at 2.31 to 2.47 Å and 1 O at 2.62 Å, where O had 1 Ta at 1.86 Å, 2 Y at 2.29 to 2.36 Å and 1 O at 2.69 Å.", "With self-interaction taken out, the study in r²SCAN traps an electron 1.32 eV from the conduction-band bottom, at a charge of 0. Methods can differ by half an eV or more on such a carrier, even on one structure.", "The charge 0 is stable by only 0.10 eV, which is within this method's error, so it may not be stable at all. In the study in r²SCAN, the last electron at a charge of −1 is bound hardly more deeply, if at all, than one that traps itself in the perfect crystal, which gains 0.62 eV with its self-interaction avoided. So it may belong or pass to the host, and that charge may not be stable. In such a compound of Ta, HSE06's gap may be too wide as well as too narrow, and the levels' depths err with it.", "Another form of this crystal is 4 meV per atom lower, so this one may be unstable to a distortion that this supercell can't hold."]}, "run_times": {"this_property": ["Our DFT code, r²SCAN single point (12 atoms, 75 k-points): 8 s on 4 vCPUs (AMD EPYC).", "Our DFT code, HSE06 single point with band energies (12 atoms, 45 k-points, bands at 4 k-points): 39 s on 16 vCPUs (AMD EPYC).", "Our DFT code, r²SCAN single point with band energies (12 atoms, 147 k-points, bands at 4 k-points): 11 s on 4 vCPUs (AMD EPYC).", "Our DFT code, r²SCAN DFPT Γ-point phonons, permittivity and Born charges with their ground state (12 atoms, 75 k-points, further k-points of its own for the field's response): 18 s on 16 vCPUs (AMD EPYC).", "pydefect, finite-size charge corrections, 15 runs: 2 to 3 s each on 4 vCPUs (AMD EPYC), summing to 36 s.", "Its runs, timed or not, include those on the perfect crystal, and the semilocal search for the defect's structures."]}}